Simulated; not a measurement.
{"formula": "Cr2Mn4Zn3N3", "space_group": "C2/c", "property": "plasma frequency and Fermi velocity", "method": {"name": "r²SCAN", "program": "The DFT code and BoltzTraP2 26.3.1", "known_error": "In our tests on 28 metals, its plasma frequencies missed the measured ones by 13% in the median and were mostly too high, most of all in the magnets Fe and FeSn, at 1.7 and 2.6 times the measured."}, "notes": ["BoltzTraP2 interpolated the bands from 580 irreducible k-points. The sums over the Fermi surface are at 300 K, without spin–orbit coupling. The plasma frequency is Drude's, unscreened. All electrons are taken to have one mean free path λ, which isn't calculated. Correlations that make electrons heavier are left out.", "These are the figures of the magnetic order that is given, and can change much with that order.", "The remaining notes are on the crystal's structure and ground state.", "r²SCAN can give a metal moments that are too large, or that the real one lacks, and can choose the wrong order.", "r²SCAN's large moments on Mn made several metals' volumes over 5% too large in our tests."], "values": {"plasma_frequency_eV": 1.43, "rms_fermi_velocity_1e5_m_per_s": 1.75, "resistivity_times_mean_free_path_1e-16_ohm_m2": 48.0, "lowest_plasma_frequency_eV": 1.09, "highest_plasma_frequency_eV": 1.7, "resistivity_times_mean_free_path_along_best_axis_1e-16_ohm_m2": 38.1, "resistivity_times_mean_free_path_along_worst_axis_1e-16_ohm_m2": 73.6}, "structure": {"cell": {"a": 8.572, "b": 4.991, "c": 13.614, "beta": 102.23}, "sites": [["Cr", "8f", 0.0559, 0.085, 0.9125], ["Mn", "8f", 0.1122, 0.4197, 0.0882], ["Mn", "8f", 0.2196, 0.4139, 0.4117], ["Zn", "4e", 0, 0.5844, 0.25], ["Zn", "8f", 0.1661, 0.0826, 0.2493], ["N", "4c", 0.25, 0.25, 0], ["N", "8f", 0.0805, 0.2415, 0.4999]], "relaxed_in": "r²SCAN", "starting_structure": "a calculated one from the Open Quantum Materials Database"}, "ground_state": {"method": "r²SCAN", "program": "dft", "energy_above_hull_meV_per_atom": 69, "magnetic_order": "antiferromagnetic"}, "notes_on_the_results": {"notes": ["The plasma frequency is 1.70 eV along b, 1.42 at 10° from [10−1] and 1.09 at 16° from [101], with a root mean square of 1.43. On their own k-mesh, these sums have 0.30 states per eV and atom at the Fermi level.", "The resistivity times λ is 38.1 × 10⁻¹⁶ Ω m² along b, 44.0 along [10−1] and 73.6 at 26° from [101], with a harmonic mean of 48.0."]}, "run_times": {"this_property": ["r²SCAN single point with band energies, 6 runs (24 atoms, 300 k-points, spin-polarised): from 94 s (bands at 290 k-points) to 9.1 min (bands at 320 k-points) on 16 vCPUs, summing to 25 min.", "BoltzTraP2, band interpolation and Boltzmann transport, 3 runs (24 atoms, 14 bands): from 5 s (86 irreducible k-points) to 6 s (580 irreducible k-points) on 4 vCPUs (AMD EPYC), summing to 16 s.", "Together these used 6.7 vCPU-hours."]}}